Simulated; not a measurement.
{"formula": "Mg2Ir2Si3", "space_group": "C2/m", "property": "plasma frequency and Fermi velocity", "method": {"name": "r²SCAN", "program": "The DFT code and BoltzTraP2 26.3.1", "known_error": "In our tests on 28 metals, its plasma frequencies missed the measured ones by 13% in the median and were mostly too high, most of all in the magnets Fe and FeSn, at 1.7 and 2.6 times the measured."}, "notes": ["BoltzTraP2 interpolated the bands from 514 irreducible k-points. The sums over the Fermi surface are at 300 K, without spin–orbit coupling. The plasma frequency is Drude's, unscreened. All electrons are taken to have one mean free path λ, which isn't calculated. Correlations that make electrons heavier are left out."], "values": {"plasma_frequency_eV": 4.77, "rms_fermi_velocity_1e5_m_per_s": 7.58, "resistivity_times_mean_free_path_1e-16_ohm_m2": 17.7, "lowest_plasma_frequency_eV": 3.62, "highest_plasma_frequency_eV": 5.72, "resistivity_times_mean_free_path_along_best_axis_1e-16_ohm_m2": 13.4, "resistivity_times_mean_free_path_along_worst_axis_1e-16_ohm_m2": 27.4}, "structure": {"cell": {"a": 9.3, "b": 3.864, "c": 6.638, "beta": 114.01}, "sites": [["Mg", "4i", 0.3379, 0, 0.1983], ["Ir", "4i", 0.3712, 0, 0.7808], ["Si", "2a", 0, 0, 0], ["Si", "4i", 0.1257, 0, 0.4573]], "relaxed_in": "r²SCAN", "starting_structure": "a calculated one from the Alexandria database"}, "ground_state": {"method": "r²SCAN", "program": "dft", "energy_above_hull_meV_per_atom": 66, "magnetic_order": "none"}, "notes_on_the_results": {"notes": ["The plasma frequency is 5.72 eV along b, 4.73 at 4° from c and 3.62 at 4° from the normal to the bc plane, with a root mean square of 4.77. On their own k-mesh, these sums have 0.24 states per eV and atom at the Fermi level.", "The resistivity times λ is 13.4 × 10⁻¹⁶ Ω m² along b, 17.1 at 8° from c and 27.4 at 8° from the normal to the bc plane, with a harmonic mean of 17.7."]}, "run_times": {"this_property": ["r²SCAN single point with band energies, 3 runs (7 atoms, 400 k-points): from 7 s (bands at 320 k-points) to 11 s (bands at 514 k-points) on 16 vCPUs (AMD EPYC), summing to 27 s.", "BoltzTraP2, band interpolation and Boltzmann transport, 2 runs (7 atoms, 3 bands): 8 s (199 irreducible k-points) and 9 s (514 irreducible k-points) on 4 vCPUs (AMD EPYC).", "Together these used 8.3 vCPU-minutes."]}}